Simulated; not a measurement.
{"formula": "CeSF", "space_group": "P4/nmm", "property": "dielectric response", "method": {"name": "r²SCAN+U (U = 1 eV on Ce) finite displacements for the vibrations and the Born charges, by forces and Berry phases, and PBEsol+U (U = 4 eV on Ce) perturbation theory for the electronic permittivity, at 0 K, in its magnetic order and averaged over that order's domains", "program": "dft", "known_error": "In our tests on magnetic insulators, nearly all with a U, PBEsol's electronic permittivity on its own structures was typically 17% above the measured one (17 crystals, whose mean errors ran from 5 to 40%), and in CrN, where it stood in as it does here, both permittivities were about 35% above those of one measured film."}, "notes": ["The indices and the reflectance, at normal incidence, hold well below the gap and above the vibrations, and the polarisability is by Clausius and Mossotti's relation. A single permittivity is a mean over directions, and the single index and the reflectance follow from the mean electronic permittivity. The principal indices are listed lowest first, and the birefringence is their spread.", "Tensors have x along a and y in the plane of a and b, and a Born tensor is that of the atom at its site's listed position, with a row for each direction of the field.", "The listed frequencies are harmonic, at Γ and transverse, with each degenerate set given once. Stability away from Γ wasn't calculated.", "The remaining notes are on the crystal's structure and ground state.", "r²SCAN leaves the 4f electron of trivalent Ce at the Fermi level, which can make an insulator a metal. A partly filled 4f shell has several states in r²SCAN, and a calculation can end in one that is up to 0.1 eV per atom above the lowest.", "Beside the open 4f shell of trivalent Ce, Eu or Yb, the gap in r²SCAN usually opens at the 4f levels, and was 4 to 8 times too narrow in our tests on five oxides.", "r²SCAN can choose the wrong magnetic order, or give one to a crystal that really has none."], "caution": "Some of these results are doubtful; see the notes after them.", "values": {"static_permittivity": 19.5, "electronic_permittivity": 6.0, "ionic_permittivity": 13.5, "refractive_index": 2.45, "principal_refractive_indices": [2.229, 2.554, 2.554], "birefringence": 0.326, "reflectance_below_the_gap": 0.177, "electronic_polarisability_Å3_per_formula_unit": 8.32, "static_permittivity_tensor": [[21.2, 0, 0], [0, 21.2, 0], [0, 0, 16.1]], "electronic_permittivity_tensor": [[6.52, 0, 0], [0, 6.52, 0], [0, 0, 4.97]], "born_charges_e": [{"site": "Ce", "mean": 4.34, "tensor": [[4.51, 0, 0], [0, 4.51, 0], [0, 0, 4.0]]}, {"site": "S", "mean": -2.52, "tensor": [[-2.96, 0, 0], [0, -2.96, 0], [0, 0, -1.65]]}, {"site": "F", "mean": -1.82, "tensor": [[-1.55, 0, 0], [0, -1.55, 0], [0, 0, -2.35]]}], "infrared_active_frequencies_cm-1": [181, 185, 206, 343], "permittivity_that_each_adds": [9.69, 3.49, 0.09, 0.21], "other_optical_frequencies_cm-1": [86, 163, 224, 252, 256, 285], "highest_polar_longitudinal_frequency_cm-1": 394}, "measured": ["Measured: refractive index 2.03 (at 589 nm, middle principal value).", "Measured: refractive index 2.03 (tetragonal, PbFCl type, least principal value, immersion)."], "structure": {"origin_choice": 2, "cell": {"a": 3.993, "c": 6.96}, "sites": [["Ce", "2c", 0.25, 0.25, 0.2303], ["S", "2c", 0.25, 0.25, 0.6501], ["F", "2a", 0.75, 0.25, 0]], "relaxed_in": "r²SCAN", "starting_structure": "a measured one from the Crystallography Open Database"}, "ground_state": {"method": "r²SCAN", "program": "dft", "energy_above_hull_meV_per_atom": 0, "magnetic_order": "ferromagnetic", "kind_of_order_is_decided_in_this_method": false}, "notes_on_the_results": {"notes": ["In r²SCAN the gap is under 0.3 eV, so the crystal was relaxed again in r²SCAN+U, with a U of 1 eV on Ce. These results are for that crystal, and the structure that is given is the one from which it began. The new cell is 0.4% larger, and its gap on the k-mesh is 0.79 eV.", "Perturbation theory here doesn't take r²SCAN with spin, so the electronic permittivity is PBEsol+U's, on the same structure. HSE06 gave no electronic permittivity. The response to a field didn't converge with the k-points of our usual mesh, and no finer one was run. So PBEsol stood in for HSE06, with a U of 4 eV on Ce. In our tests PBEsol+U's value was 8 to 34% above HSE06's in seven magnets, and 81% in one with a narrow gap, so it doesn't compare well with another crystal's in HSE06.", "Of the 13.5 that the ions add to the mean permittivity, 9.69 comes from the vibration at 181 cm⁻¹ (kinetic energy 41% S, 32% F and 27% Ce) and 3.49 from that at 185 cm⁻¹ (51% S, 27% Ce and 22% F). The polar vibrations' mean frequency, weighted by what each adds and taken over inverse squares, is 183 cm⁻¹.", "The lowest optical vibration's kinetic energy is 96% Ce, and the highest one's 68% F and 32% S.", "With so narrow a gap the electronic permittivity can be far off.", "The structure's symmetry forbids piezoelectricity.", "For comparison, the crystal was relaxed again and calculated wholly in PBEsol, with a U of 4 eV on Ce. Against the new cell's, its volume there is 2.5% smaller. Its gap on the k-mesh is then 1.00 eV. That gives a mean electronic permittivity of 6.10 and a static one of 17.5, with the lowest vibration at 88 cm⁻¹. That relaxation, and any run in PBEsol with phonons or Berry phases, count in this record's times, but not in its values.", "The remaining notes are on the crystal's structure and ground state.", "The magnetic order is undecided, since the lowest states are too close to rank with confidence.", "The gap depends on the order: in r²SCAN and on the same k-points, another state, with opposed spins and no net moment, has a gap that is 0.11 eV wider.", "A distortion to a lower symmetry strains the crystal by up to 0.3%, which is averaged out in the structure that is given."]}, "run_times": {"this_property": ["r²SCAN+U single point, 5 runs (6 atoms, spin-polarised): from 14 s (75 k-points, light settings) to 88 s (512 k-points) on 4 vCPUs (AMD EPYC), summing to 2.8 min.", "r²SCAN+U search for the lowest filling of the orbitals, 2 runs (6 atoms, 32 k-points, spin-polarised, light settings): 11 to 41 s each on 4 vCPUs (AMD EPYC).", "r²SCAN+U relaxation (6 atoms, 150 k-points, spin-polarised, 6 steps): 89 s on 4 vCPUs (AMD EPYC).", "r²SCAN+U relaxation (6 atoms, 392 k-points, spin-polarised, 4 steps): 45 s on 16 vCPUs (AMD EPYC).", "r²SCAN+U single point with band energies (6 atoms, 392 k-points, bands at 187 k-points, spin-polarised): 27 s on 16 vCPUs (AMD EPYC).", "r²SCAN+U single point with band energies (6 atoms, 392 k-points, bands at 4 k-points, spin-polarised): 62 s on 4 vCPUs (AMD EPYC).", "r²SCAN+U finite-difference Γ-point phonons with their ground state (6 atoms, 392 k-points, spin-polarised): 3.2 min on 16 vCPUs (AMD EPYC).", "r²SCAN+U single point with Berry-phase polarisation, 5 runs (6 atoms, 486 k-points, spin-polarised): 75 s to 2.1 min each on 4 vCPUs (AMD EPYC), summing to 9.2 min.", "r²SCAN+U single point with Berry-phase polarisation, 4 runs (6 atoms, 486 k-points, spin-polarised): 53 s to 1.7 min each on 16 vCPUs (AMD EPYC), summing to 5.7 min.", "HSE06 single point (6 atoms, 64 k-points, spin-polarised): 70 s on 16 vCPUs (AMD EPYC).", "HSE06 DFPT permittivity and Born charges with their ground state (6 atoms, 64 k-points, spin-polarised): 15 min on 16 vCPUs (AMD EPYC).", "PBEsol+U single point, 8 runs (6 atoms, spin-polarised): from 7 s (75 k-points, light settings) to 47 s (512 k-points) on 4 vCPUs (AMD EPYC), summing to 2.3 min.", "PBEsol+U search for the lowest filling of the orbitals, 3 runs (6 atoms, 32 k-points, spin-polarised, light settings): 6 to 73 s each on 4 vCPUs (AMD EPYC), summing to 85 s.", "PBEsol+U single point with band energies, 4 runs (6 atoms, 392 k-points, spin-polarised): from 32 s (bands at 4 k-points) to 39 s (bands at 187 k-points) on 4 vCPUs (AMD EPYC), summing to 2.4 min.", "PBEsol+U DFPT permittivity and Born charges with their ground state (6 atoms, 192 k-points, 384-point k-mesh for the field's response in a reduced basis, 864-point k-mesh for the sum of the electric susceptibility, spin-polarised): 93 s on 16 vCPUs (AMD EPYC).", "PBEsol+U relaxation, 2 runs (6 atoms, spin-polarised): 30 s (192 k-points, 4 steps) and 49 s (96 k-points, 8 steps) on 4 vCPUs (AMD EPYC).", "PBEsol+U relaxation (6 atoms, 392 k-points, spin-polarised, 2 steps): 30 s on 16 vCPUs (AMD EPYC).", "PBEsol+U DFPT Γ-point phonons, permittivity and Born charges with their ground state (6 atoms, 192 k-points, 384-point k-mesh for the field's response in a reduced basis, 864-point k-mesh for the sum of the electric susceptibility, spin-polarised): 1.9 min on 16 vCPUs (AMD EPYC).", "Together these used 9.5 vCPU-hours."]}}